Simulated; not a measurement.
{"material": "amorphous Hf₅₈Mg₄₂ oxide", "nominal_atomic_percent": {"Hf": 22.48, "Mg": 16.28, "O": 61.24}, "how_its_cells_were_made": "The learned potential PET-MAD-S 1.6 cooled 6 melts of about 98 atoms (starting temperature 4100 to 4400 K) at 90 to 280 K/ps, with its pressure corrected to DFT's, to 45% of their starting temperature, and then to 300 K in a few ps. VASP, in r²SCAN+rVV10 without spin, then relaxed each glass's atoms and volume at 0 K. Springs kept the hot anions from pairing. So fast a quench leaves more disorder than a real glass has, and the composition may really crystallise or unmix.", "cells": 6, "density": {"method": "The volume that VASP's r²SCAN+rVV10 gave after the learned potential's quench.", "known_error": "It was 4% from the measured density (root mean square) in 45 oxide glasses and dense films.", "g_per_cm3": 7.5}, "thermal_conductivity": {"method": "Calculated by the harmonic theory of Allen and Feldman, in r²SCAN+rVV10 without spin, by our plane-wave PAW DFT code. That relaxed each cell's atoms again at its volume, to 0.003 eV/Å, and found its force constants by perturbation theory, at 500 eV and Γ. They were interpolated to 4×4×4 wavevectors, with the long-ranged forces of the Born charges. A mode's diffusivity sums its couplings to the others by the heat flux, and we gave that sum's delta function a Gaussian's standard deviation of 1.2 meV, which is four spacings of the lower half of the modes. The modes have Bose–Einstein statistics, and the structure is frozen at every temperature. Anharmonicity, the long free paths of sound waves, any electrons' heat and a film's interfaces are left out.", "known_error": "It usually reads low, and it failed its check on films. For about 55 bulk oxide glasses at room temperature, it gave a median 0.8 of the measured value, and 0.65 to 1.1 for eight in ten. About a quarter of those were measured as diffusivities, which we multiplied by our own heat capacities. For 19 oxide and nitride films the median was 0.8 too, but that range was 0.5 to 1.6, and it predicted the changes between one laboratory's films no better than assuming none. In–Zn and In–Ga–Zn oxides read 0.45 to 0.75, and no oxide of Hf or Zr could be checked. Other temperatures are nearly unchecked, and the cold values can be much lower still, as Si₃N₄'s was at 100 K.", "numerical_tests": "In tests on three to fourteen oxide cells each, other k-points, a higher cutoff or HSE06 moved the value at 300 K by under 2%. Twice the atoms moved Al₂O₃'s by 2%, and SiO₂'s by −1 ± 8%. VASP's force constants, with our own sum, agreed within 3% in two cells.", "cautions": ["Some of these results are doubtful; see the notes after them."], "at_300_k_w_per_m_k": 0.853, "its_standard_error_over_the_cells": 0.01, "by_cell_at_300_k_w_per_m_k": {"1": 0.822, "2": 0.817, "3": 0.875, "4": 0.821, "5": 0.895, "6": 0.886}, "thermal_diffusivity_at_300_k_mm2_per_s": 0.326, "by_temperature_w_per_m_k": {"100 K": 0.395, "150 K": 0.566, "200 K": 0.695, "250 K": 0.788, "300 K": 0.853, "400 K": 0.933, "500 K": 0.977, "600 K": 1.0}, "notes_on_the_results": {"cautions": ["In cell 3, the Bragg reflections are near or over our limit for a glass, so there may be some crystalline order.", "In cell 2, some interpolated modes away from Γ are imaginary, and are left out."]}}, "minimum_thermal_conductivity": {"method": "Cahill and Pohl's formula, for comparison, with the speeds of sound from Voigt's averages of VASP's r²SCAN+rVV10 elastic constants. For those a learned potential proposed how the ions follow a strain.", "known_error": "For about 75 oxides and nitrides, the value at 300 K was a median 1.0 times the measured one, and 0.7 to 1.6 for eight in ten. Such cells' Young's moduli average about a fifth under the measured ones, so the speeds are probably a tenth low.", "longitudinal_and_transverse_speeds_km_per_s": [5.14, 2.71], "at_300_k_w_per_m_k": 1.0, "at_high_temperature_w_per_m_k": 1.1}, "thermodynamics": {"method": "Our harmonic sums over the same r²SCAN+rVV10 modes of our DFT code, at constant volume.", "known_error": "They weren't checked against measurements. They leave out anharmonicity, expansion, the glass transition and the configurational entropy.", "heat_capacity_j_per_g_k": {"100 K": 0.136, "150 K": 0.211, "200 K": 0.271, "250 K": 0.316, "300 K": 0.349, "400 K": 0.39, "500 K": 0.413, "600 K": 0.427}, "vibrational_entropy_at_300_k_j_per_k_and_mole_of_atoms": 19.2, "zero_point_energy_mev_per_atom": 68.7}, "vibrations": {"method": "Our sums over the same harmonic r²SCAN+rVV10 modes and Allen–Feldman diffusivities of our DFT code, with the cells pooled. A participation ratio is 1 where all atoms share a mode's energy equally.", "known_error": "They weren't checked against measurements. In four cells of various glasses, VASP's wavenumbers agreed within about 5 cm⁻¹ (root mean square). So small a cell describes the lowest band poorly, and overstates a localised mode's participation ratio.", "columns": ["per cent of the modes", "their mean diffusivity in mm²/s", "per cent of the conductivity at 300 K", "their mean participation ratio at Γ", "per cent of the infrared intensity at Γ, by the Born charges of every cell"], "by_wavenumber_per_cm": {"0 to 50": [1.4, 0.957, 5.4, 0.15, 0.2], "50 to 100": [7.1, 0.475, 13.5, 0.2, 0.8], "100 to 150": [9.1, 0.363, 13.1, 0.23, 1.7], "150 to 200": [7.9, 0.311, 9.5, 0.31, 3.2], "200 to 250": [7.3, 0.294, 7.9, 0.37, 6.2], "250 to 300": [7.5, 0.32, 8.4, 0.37, 10.6], "300 to 350": [8.1, 0.321, 8.6, 0.38, 12.2], "350 to 400": [8.3, 0.315, 8.2, 0.39, 12.0], "400 to 450": [7.6, 0.296, 6.5, 0.36, 13.0], "450 to 500": [7.7, 0.282, 5.8, 0.34, 13.7], "500 to 550": [7.1, 0.259, 4.5, 0.32, 9.6], "550 to 600": [6.0, 0.24, 3.3, 0.29, 6.9], "600 to 650": [4.8, 0.227, 2.2, 0.26, 4.1], "650 to 700": [3.4, 0.201, 1.2, 0.22, 2.4], "700 to 750": [3.6, 0.209, 1.2, 0.22, 1.6], "750 to 800": [2.2, 0.125, 0.4, 0.12, 0.9], "800 to 850": [0.9, 0.105, 0.1, 0.07, 0.8]}}, "dielectric_response": {"method": "Perturbation theory in r²SCAN+rVV10 by our DFT code, on a shifted 2×2×2 mesh, with the ions' part from the harmonic modes at Γ. One soft mode can dominate that part in a cell, so these are medians over every cell.", "known_error": "These weren't themselves checked against measurements. In 356 oxide cells both constants were a median 2% above those of a method in VASP, whose static constant erred by about 25% against measured oxides. That one was 1.6 to 1.8 times too high for five of nine films with much La or Zr, and only 0.4 to 0.6 of the four highest measured constants, those of Nb₂O₅, SrTa₂O₆, LaLuO₃ and a bismuth borate.", "electronic_dielectric_constant": 3.84, "static_dielectric_constant": 17.5, "mean_born_charges_e": {"Hf": 4.77, "Mg": 2.14, "O": -2.32}}, "notes_on_the_results": {"remarks": ["1 of the 6 melts showed Bragg peaks at first, and ended amorphous only when cooled again, faster."]}, "run_times": ["r²SCAN+rVV10 relaxation, perturbation theory with a field and Allen–Feldman sums in our DFT code, 6 runs (98 to 101 atoms): 458 to 1,207 s each on 16 vCPUs (AMD EPYC)."]}